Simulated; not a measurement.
{"formula": "RbPSe6", "space_group": "Pca2_1", "property": "the band gap in the modified Becke–Johnson potential, a semilocal stand-in for a hybrid", "method": {"name": "the mBJ potential, starting from the crystal as relaxed in r²SCAN+rVV10", "program": "VASP 6.6.1", "run_in": "mBJ", "in_general": "Tran and Blaha's potential (2009) is made for gaps. It is self-consistent on the ground state's structure and magnetic order, without spin–orbit coupling. In our tests against measured gaps, it erred by 0.2 eV without bias for 29 common s–p semiconductors, where r²SCAN was 0.55 too low. mBJ averaged 0.7 too low for wide-gap insulators, 0.4 for empty d shells and 1.3 for copper(I). Open d shells can be far off. VASP gives the potential and its levels, and our own scripts find the band edges.", "caveats": ["The authors of mBJ fitted its two parameters to the measured band gaps of 23 solids, and this crystal may have been among them."]}, "values": {"band_gap_in_mBJ_in_eV": 2.32, "excess_of_the_least_direct_gap_over_the_band_gap_in_mBJ_in_eV": 0}, "structure": {"cell": {"a": 11.792, "b": 6.852, "c": 11.414}, "sites": [["Rb", "4a", 0.1317, 0.185, 0], ["P", "4a", 0.1659, 0.7714, 0.3091], ["Se", "4a", 0.0833, 0.6735, 0.1348], ["Se", "4a", 0.1051, 0.2559, 0.6889], ["Se", "4a", 0.1246, 0.0749, 0.3384], ["Se", "4a", 0.1297, 0.9327, 0.6098], ["Se", "4a", 0.1354, 0.5629, 0.4477], ["Se", "4a", 0.1456, 0.7352, 0.7798]], "relaxed_in": "r²SCAN+rVV10", "starting_structure": "a measured one from the Crystallography Open Database"}, "notes_on_the_results": {"notes": ["Band gap in mBJ, by VASP, on the structure that r²SCAN+rVV10 gave: 2.32 eV, direct, at a point near k = (0.45, 0, 0). Here k is in the reciprocal axes of the conventional cell.", "The potential's strength c, which follows from the cell's mean of |∇ρ|/ρ, is 1.26. Becke and Johnson's own potential has c = 1.", "Band gap in r²SCAN+rVV10 itself, by our DFT code in the ground state: 2.11 eV, indirect, from a point near k = (0.5, 0.09, 0.27) to the zone-boundary point k = (0.5, 0, 0)."]}, "run_times": {"this_calculation": ["VASP, mBJ ground state and band-edge search (32 atoms, 12 k-points): 27 min on 16 vCPUs (AMD EPYC)."]}}